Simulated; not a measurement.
{"formula": "Hf4Al2CN", "space_group": "P-3m1", "property": "relaxed structure and formation energy", "method": {"name": "r²SCAN", "program": "dft", "known_error": "On alloys and other crystals with few anions or none in our tests, it missed measured formation enthalpies by 0.05 eV per atom and volumes by 1.5% on average. Its competing phases and elements may have used any of our builds. Put on one zero, their energies agreed within 0.13 meV per atom in nine of ten, but about one magnetic run in fifty ended in another state."}, "notes": ["A learned potential took the relaxation's first steps, and DFT finished it. No distortion of lower symmetry was looked for, except any that an order of spins or orbitals brings, so the crystal may be unstable against one.", "The values with spin–orbit coupling rest on a further run, with no atom moved. All the others leave it out.", "The hull is built from a list of measured and predicted phases of these elements, in the same method. Most of those were relaxed by a learned potential and then loosely by DFT, which in a few left the potential's cell as it was.", "In our tests the cohesive energies of 22 transition metals missed by 0.4 eV per atom on average, and a compound carries its elements' errors in proportion.", "The states at the Fermi level are averaged over about 0.1 eV.", "A label such as Hf1 counts that element's sites, in the structure's order.", "Our list of phases has no other structure of this formula, so none was compared."], "values": {"formation_energy_eV_per_atom": -0.966, "energy_above_hull_meV_per_atom": 56, "cohesive_energy_eV_per_atom": 6.6, "band_gap_eV": 0.0, "states_at_fermi_level_per_eV_per_atom": 0.37, "unenhanced_sommerfeld_coefficient_mJ_per_K2_per_mol_of_atoms": 0.87, "density_g_per_cm3": 10.26, "volume_Å3_per_atom": 16.06, "magnetic_order": "none", "formation_energy_with_spin_orbit_eV_per_atom": -0.969, "band_gap_with_spin_orbit_eV": 0.0, "states_at_fermi_level_with_spin_orbit_per_eV_per_atom": 0.37, "dimensions_of_bonding": 3, "is_polar": false, "nearest_neighbours_Å": {"Hf–C": 2.25, "Hf–N": 2.25, "Hf–Al": 2.94}, "neighbours": {"Hf1": "3 C at 2.25 Å, 3 Al at 2.98 Å and 9 Hf (3 at 3.15 and 6 at 3.23 Å)", "Hf2": "3 N at 2.25 Å, 3 Al at 2.94 Å and 9 Hf (3 at 3.13 and 6 at 3.23 Å)", "Al": "6 Hf (3 at 2.94 and 3 at 2.98 Å) and 6 Al at 3.23 Å [anticuboctahedron]", "C": "6 Hf at 2.25 Å [CHf₆ octahedron]", "N": "6 Hf at 2.25 Å [NHf₆ octahedron]"}, "lowest_mixture_of_other_formulas": [{"formula": "Hf6Al7", "space_group": "R-3m", "share_of_atoms": 0.406, "formation_energy_eV_per_atom": -0.489, "structure_is_from": "Alexandria"}, {"formula": "Hf2CN", "space_group": "I4_1/amd", "share_of_atoms": 0.25, "formation_energy_eV_per_atom": -1.568, "structure_is_from": "our own calculations"}, {"formula": "Hf3C2N", "space_group": "Immm", "share_of_atoms": 0.188, "formation_energy_eV_per_atom": -1.428, "structure_is_from": "Alexandria"}, {"formula": "Hf3AlN", "space_group": "Cmcm", "share_of_atoms": 0.156, "formation_energy_eV_per_atom": -1.051, "structure_is_from": "the Materials Project"}], "energy_above_that_mixture_meV_per_atom": 56}, "structure": {"cell": {"a": 3.225, "c": 14.264}, "sites": [["Hf", "2d", "1/3", "2/3", 0.0889], ["Hf", "2d", "1/3", "2/3", 0.4119], ["Al", "2d", "1/3", "2/3", 0.7478], ["C", "1a", 0, 0, 0], ["N", "1b", 0, 0, 0.5]], "relaxed_in": "r²SCAN", "before_relaxation": {"source": "a calculated one, made by putting other elements into a structure from the Materials Project or the Crystallography Open Database and relaxing it with the learned potential PET-OMat", "space_group": "P-3m1", "cell": {"a": 3.236, "c": 14.356}, "sites": [["Hf", "2d", "1/3", "2/3", 0.0876], ["Hf", "2d", "1/3", "2/3", 0.4121], ["Al", "2d", "1/3", "2/3", 0.7483], ["C", "1a", 0, 0, 0], ["N", "1b", 0, 0, 0.5]]}}, "notes_on_the_results": {"notes": ["Through its 3 C, Hf1 shares edges with 3 Hf, and corners with 9 Hf (Hf–C–Hf 91 to 180°). Through its 3 N, Hf2 shares edges with 3 Hf, and corners with 9 Hf (Hf–N–Hf 92 to 180°). That count leaves out Al.", "The formation energy is relative to hcp Hf, fcc Al, graphite and N₂ molecules.", "No lower state came from starting with parallel spins."]}, "run_times": {"relaxation_and_ground_state": ["The learned potential PET-MAD, first guess at the structure, which DFT may not use (8 atoms): 15 s on 4 vCPUs (AMD EPYC).", "r²SCAN single point, 5 runs (8 atoms): from 6 s (288 k-points, light settings) to 30 s (900 k-points) on 4 vCPUs, summing to 71 s.", "r²SCAN relaxation, 2 runs (8 atoms): 8 s (288 k-points, 5 steps) and 49 s (900 k-points, 4 steps) on 4 vCPUs.", "r²SCAN single point with band energies (8 atoms, 432 k-points, bands at 221 k-points): 10 s on 4 vCPUs (AMD EPYC 9R45).", "r²SCAN single point with density of states (8 atoms, 162 k-points, 1,296-point k-mesh for the density of states): 9 s on 4 vCPUs (Intel Xeon 6975P-C).", "r²SCAN+SOC single point with density of states (8 atoms, 162 k-points, 1,296-point k-mesh for the density of states): 47 s on 4 vCPUs (Intel Xeon 6975P-C).", "Together these used 14 vCPU-minutes."]}}